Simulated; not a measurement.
{"formula": "K3AlO3", "space_group": "C2/m", "property": "band gap under pressure", "method": {"name": "r²SCAN, from cells of slightly less and more volume with the shape and atoms relaxed, at 0 K", "program": "dft", "known_error": "In our tests of r²SCAN on nine mostly stiff crystals without moments, the gap's dE/d ln V was on average 1.0 eV from the measured one and its dE/dP 7 meV per GPa, though a soft crystal's error per GPa can be many times that."}, "notes": ["The remaining notes are on the crystal's structure and ground state.", "The gap in r²SCAN is typically 20 to 30% too narrow, by our tests."], "caution": "The crystal's structure or ground state is in some doubt; see the notes after the results.", "values": {"gap_slope_with_pressure_meV_per_GPa": 112, "gap_slope_with_log_volume_eV": -4.96, "least_direct_gap_slope_with_log_volume_eV": -4.49, "hydrostatic_bulk_modulus_GPa": 44.4}, "structure": {"cell": {"a": 6.977, "b": 10.969, "c": 6.433, "beta": 102.7}, "sites": [["K", "4g", 0, 0.1952, 0], ["K", "4h", 0, 0.2659, 0.5], ["K", "4i", 0.3718, 0, 0.1472], ["Al", "4i", 0.1623, 0, 0.6455], ["O", "4i", 0.0993, 0, 0.3541], ["O", "8j", 0.2171, 0.3687, 0.2378]], "relaxed_in": "r²SCAN", "starting_structure": "a calculated one from the Materials Project"}, "ground_state": {"method": "r²SCAN", "program": "dft", "energy_above_hull_meV_per_atom": 0, "band_gap_eV": 3.65, "magnetic_order": "none"}, "notes_on_the_results": {"notes": ["With 2% less and more volume (steps of 0.02 in ln V), and the shape and atoms relaxed, the pressure changes by +0.93 and −0.84 GPa, which is a bulk modulus of 44.4 GPa. Each 1% of volume changes a by 0.15%, b by 0.47% and c by 0.37%, and the angles too.", "The r²SCAN gap changes by +99 meV when squeezed and by −99 meV when stretched, so dE/d ln V is −4.96 eV and dE/dP is 111.7 meV per GPa.", "The least direct gap changes by +90 meV when squeezed and by −90 meV when stretched, so its dE/d ln V is −4.49 eV and its dE/dP is 101.0 meV per GPa.", "The remaining notes are on the crystal's structure and ground state.", "Learned potentials relaxed some other structures of this formula and put them higher, and DFT didn't calculate them, so one may still be lower."]}, "run_times": {"this_property": ["r²SCAN relaxation in a fixed cell, 9 runs (14 atoms, 180 k-points): from 7 s (1 step) to 27 s (4 steps) on 16 vCPUs (AMD EPYC), summing to 2.3 min.", "r²SCAN single point with band energies, 3 runs (14 atoms, bands at 52 k-points): from 18 s (48 k-points) to 18 s (36 k-points) on 4 vCPUs (AMD EPYC), summing to 54 s.", "Together these used 40 vCPU-minutes."]}}